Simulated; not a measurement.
{"material": "amorphous Si₆₄C₂₉O₇ at 2.610 g/cm³", "nominal_atomic_percent": {"C": 29.0, "O": 7.0, "Si": 64.0}, "how_its_cells_were_made": "Learned potentials (NEPs) cooled 6 melts of about 100 atoms (starting temperature 3200 to 3600 K) at 7.6 to 130 K/ps, at the stated density. Of several coolings of each, the amorphous one of lowest energy was annealed by the learned potential PET-MAD. The amorphous ones were 6 from the NEP fitted to PBEsol. VASP, in r²SCAN+rVV10 without spin, then relaxed each glass's atoms at 0 K. Springs hindered gas molecules from forming while it was hot, and O from bonding to C or H. The density is an input. So fast a quench leaves far more dangling bonds than a real film has, and the composition may really crystallise or unmix.", "cell": "Number 4 of 6. One cell's values scatter about the glass's.", "atoms_in_the_cell": {"C": 29, "O": 7, "Si": 64}, "structure": {"method": "A learned potential's quench, last relaxed in r²SCAN+rVV10 by our DFT code.", "cubic_cell_side_angstrom": 11.283, "positions_angstrom": {"C": [[1.55, 3.48, 10.63], [1.15, 6.56, 0.31], [11.17, 4.4, 1.87], [2.61, 2.96, 2.3], [1.02, 10.68, 6.88], [6.1, 2.31, 9.88], [3.61, 9.81, 10.53], [0.87, 8.59, 9.19], [3.38, 10.41, 5.28], [0.71, 9.77, 3.79], [3.46, 1.53, 11.07], [6.05, 0.15, 1.21], [3.76, 0.51, 8.14], [4.23, 7.3, 5.42], [7.56, 7.04, 9.8], [3.95, 3.56, 8.88], [0.68, 1.28, 1.27], [2.84, 5.49, 2.95], [10.65, 8.21, 6.17], [10.27, 7.55, 2.75], [3.18, 8.14, 2.51], [1.42, 2.53, 7.48], [0.89, 9.52, 0.79], [1.24, 1.27, 4.41], [3.06, 11.09, 2.25], [9.72, 7.97, 11.16], [10.19, 5.02, 10.07], [1.63, 5.64, 8.58], [1.04, 0.31, 9.72]], "O": [[1.3, 7.1, 4.42], [8.73, 5.71, 1.09], [4.13, 9.05, 7.73], [9.09, 5.09, 3.64], [5.98, 10.16, 8.96], [1.09, 3.95, 4.61], [2.09, 7.95, 6.78]], "Si": [[1.76, 0.65, 7.99], [6.98, 1.08, 11.06], [11.06, 5.26, 8.35], [9.99, 6.5, 6.74], [9.57, 2.77, 5.76], [1.97, 9.59, 2.32], [5.12, 6.14, 6.82], [4.04, 4.09, 2.75], [11.18, 7.91, 1.0], [3.53, 8.79, 6.25], [4.92, 3.87, 7.35], [4.08, 11.25, 0.63], [10.63, 1.56, 4.04], [8.88, 4.97, 5.26], [1.46, 4.27, 3.0], [5.71, 3.24, 4.0], [1.68, 9.88, 10.36], [1.54, 1.61, 10.93], [10.31, 10.64, 3.28], [5.88, 7.44, 4.48], [7.93, 1.47, 6.73], [7.09, 2.94, 8.38], [4.31, 1.83, 9.41], [0.77, 8.96, 7.32], [7.46, 9.11, 4.98], [10.34, 8.75, 9.61], [0.03, 8.12, 4.31], [4.35, 10.21, 8.87], [5.99, 0.93, 3.14], [4.71, 5.03, 0.76], [6.64, 0.08, 5.31], [1.8, 7.04, 9.84], [3.12, 3.28, 0.51], [10.62, 2.53, 1.84], [9.02, 6.26, 10.83], [6.6, 5.27, 5.11], [2.92, 6.63, 1.26], [7.44, 10.59, 9.56], [1.5, 10.85, 5.14], [6.77, 9.56, 1.43], [8.72, 8.96, 2.97], [2.19, 6.05, 6.85], [9.01, 9.14, 6.66], [9.39, 3.34, 9.5], [5.78, 6.51, 9.31], [7.92, 8.65, 10.86], [2.0, 1.29, 2.62], [5.0, 8.64, 2.69], [10.45, 11.28, 9.87], [5.32, 4.2, 10.01], [11.03, 10.97, 1.08], [2.89, 6.96, 3.98], [1.8, 2.72, 5.51], [2.15, 3.83, 8.86], [4.26, 10.68, 3.62], [4.4, 0.42, 6.32], [9.03, 11.12, 7.94], [3.94, 7.83, 10.6], [10.87, 3.02, 7.66], [0.4, 4.81, 0.07], [9.21, 1.79, 11.28], [4.16, 2.61, 5.58], [8.64, 7.61, 8.32], [9.82, 5.7, 2.35]]}}, "density": {"method": "It's an input.", "g_per_cm3": 2.61}, "pressure": {"method": "The static pressure at that density, in r²SCAN+rVV10 by our DFT code.", "known_error": "It was within 1.5 GPa of VASP's in 19 films. It depends on the quench, and isn't a prediction of a deposited film's stress.", "gpa": -3.0}, "thermal_conductivity": {"method": "Calculated by the harmonic theory of Allen and Feldman, in r²SCAN+rVV10 without spin, by our plane-wave PAW DFT code. That relaxed the cell's atoms again at its volume, to 0.003 eV/Å, and found its force constants by perturbation theory, at 500 eV and the k-point (¼, ¼, ¼). They were interpolated to 4×4×4 wavevectors. The long-ranged forces of the Born charges are left out in this cell, where the filled and empty levels at that k-point, which may be a defect's, lie within 0.5 eV, and the levels there are smeared by 0.05 eV. A mode's diffusivity sums its couplings to the others by the heat flux, and we gave that sum's delta function a Gaussian's standard deviation of 1.4 meV, which is four spacings of the lower half of the modes. The modes have Bose–Einstein statistics, and the structure is frozen at every temperature. Anharmonicity, the long free paths of sound waves, any electrons' heat and a film's interfaces are left out.", "known_error": "It failed its check, and can read far too low. For 17 films of silicon nitride, silicon and carbon at room temperature, it gave a median 0.7 of the measured value, and 0.4 to 1.0 for eight in ten. It told them apart no better than one constant does. Hydrogenated silicon came out at a third of the measured value, and a bulk diamond-like carbon at under a tenth. Three carbon films read 0.8 to 1.5 at room temperature, and 0.4 to 0.9 at 100 K.", "cautions": ["Some of these results are doubtful; see the notes after them."], "at_300_k_w_per_m_k": 0.903, "along_x_y_and_z_at_300_k_w_per_m_k": [0.724, 0.981, 1.0], "by_temperature_w_per_m_k": {"100 K": 0.435, "150 K": 0.635, "200 K": 0.765, "250 K": 0.848, "300 K": 0.903, "400 K": 0.967, "500 K": 1.0, "600 K": 1.02}, "notes_on_the_results": {"cautions": ["In this cell, halving or doubling the Gaussian changes the value at 100 K by 18%."]}}, "run_times": ["r²SCAN+rVV10 relaxation, perturbation theory and Allen–Feldman sums in our DFT code (100 atoms): 547 s on 16 vCPUs (AMD EPYC)."]}